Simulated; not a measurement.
{"formula": "Tl3Tb2HoS6", "space_group": "C2/m", "property": "relaxed structure and formation energy", "method": {"name": "r²SCAN+rVV10", "program": "our DFT code"}, "notes": ["A learned potential took the relaxation's first steps, and DFT finished it. No distortion of lower symmetry was looked for, except any that an order of spins or orbitals brings, so the crystal may be unstable against one.", "The values with spin–orbit coupling rest on a further run, with no atom moved. All the others leave it out. In our tests on six compounds, our DFT code and VASP differed by 0.01 eV per atom on average in the coupling's effect on the formation energy.", "The hull is built from a list of measured and predicted phases of these elements, in the same method. Most of those were relaxed by a learned potential and then loosely by DFT, which in a few left the potential's cell as it was.", "A label such as Tl1 counts that element's sites, in the structure's order.", "Our list of phases has no other structure of this formula, so none was compared.", "Tb and Ho are calculated as trivalent, with their 4f electrons held in the core, so those moments and levels are left out. Their PAW files are pslibrary's, regenerated with an added f projector that was set by agreement with VASP.", "Holding 4f in the core leaves false steps in formation energy from one lanthanide to the next. The energy above the hull mostly cancels these steps. A frozen 4f shell overstates the lanthanides' contraction. In our r²SCAN tests against measured cells, insulators' volumes were typically 2% too large with Pr or Nd and 1 to 2% too small with Dy to Tm, against 0.5% too large with Y, La or Lu.", "The gap in r²SCAN+rVV10 is typically 20 to 30% too narrow, by our tests.", "With spin–orbit coupling a gap in r²SCAN+rVV10 is usually too narrow, so it needn't be nearer the real one than the gap without.", "Its values with spin–orbit coupling are our DFT code's without it, plus the changes that VASP finds in r²SCAN, since our DFT code can't add it with our PAW files that hold 4f electrons in the core."], "structure": {"cell": {"a": 6.914, "b": 11.976, "c": 7.806, "beta": 107.18}, "sites": [["Tl", "2a", 0, 0, 0], ["Tl", "4g", 0, 0.3328, 0], ["Tb", "4h", 0, 0.1666, 0.5], ["Ho", "2d", 0, 0.5, 0.5], ["S", "4i", 0.2363, 0, 0.7007], ["S", "8j", 0.2321, 0.3346, 0.7]], "relaxed_in": "r²SCAN+rVV10", "before_relaxation": {"source": "a calculated one from the Alexandria database", "space_group": "C2/m", "cell": {"a": 6.994, "b": 12.114, "c": 7.873, "beta": 107.23}, "sites": [["Tl", "2a", 0, 0, 0], ["Tl", "4g", 0, 0.3328, 0], ["Tb", "4h", 0, 0.1666, 0.5], ["Ho", "2d", 0, 0.5, 0.5], ["S", "4i", 0.2352, 0, 0.6984], ["S", "8j", 0.2315, 0.3345, 0.6978]]}}, "values": {"formation_energy_eV_per_atom": -1.736, "energy_above_hull_meV_per_atom": 0, "band_gap_eV": 1.74, "gap_is_direct": false, "least_direct_gap_eV": 2.22, "density_g_per_cm3": 6.93, "volume_Å3_per_atom": 25.73, "magnetic_order_without_4f_moments": "none", "formation_energy_with_spin_orbit_eV_per_atom": -1.7, "band_gap_with_spin_orbit_eV": 1.62, "least_direct_gap_with_spin_orbit_eV": 1.99, "dimensions_of_bonding": 3, "is_polar": false, "nearest_neighbours_Å": {"Ho–S": 2.73, "Tb–S": 2.75, "Tl–S": 3.2}, "neighbours": {"Tl1": "6 S (4 at 3.20 and 2 at 3.22 Å) [TlS₆ octahedron, angles 76 to 104°]", "Tl2": "6 S (4 at 3.21 and 2 at 3.22 Å) [TlS₆ octahedron, angles 76 to 103°]", "Tb": "6 S (4 at 2.75 and 2 at 2.76 Å) [TbS₆ octahedron, angles 86 to 93°]", "Ho": "6 S at 2.73 Å [HoS₆ octahedron]", "S1": "1 Ho at 2.73 Å, 2 Tb at 2.76 Å and 3 Tl (2 at 3.21 and 1 at 3.22 Å)", "S2": "1 Ho at 2.73 Å, 2 Tb at 2.75 Å and 3 Tl (1 at 3.20, 1 at 3.21 and 1 at 3.22 Å)"}, "shortest_distances_of_other_pairs_Å": {"Tl–Tl": 3.99, "Tb–Tb": 3.99, "Tb–Ho": 3.99}, "lowest_mixture_of_other_formulas": [{"formula": "TlTbS2", "space_group": "R-3m", "share_of_atoms": 0.667, "formation_energy_eV_per_atom": -1.734, "structure_is_from": "the Materials Project"}, {"formula": "TlHoS2", "space_group": "R-3m", "share_of_atoms": 0.333, "formation_energy_eV_per_atom": -1.741, "structure_is_from": "the Materials Project"}], "energy_above_that_mixture_meV_per_atom": 0}, "notes_on_the_results": {"notes": ["Through its 6 S, each Tl shares edges with 6 Tl, 4 Tb and 2 Ho, and corners with 4 Tb and 2 Ho. Through its 6 S, Tb shares edges with 6 Tl, 3 Tb and 3 Ho, and corners with 6 Tl. Through its 6 S, Ho shares edges with 6 Tl and 6 Tb, and corners with 6 Tl.", "The formation energy is relative to hcp Tl, hcp Tb (taken without spin, though weak 5d moments would lower that metal by about 20 meV per atom in r²SCAN with 4f frozen), hcp Ho (taken without spin, though weak 5d moments would lower that metal by about 20 meV per atom in r²SCAN with 4f frozen) and orthorhombic S₈.", "No moments survive from a start with parallel spins.", "The band gap is indirect, from the zone-boundary point k = (0, 0, 0.5) to the zone-boundary point k = (0, 1, 0). The least direct gap lies at the zone-boundary point k = (0, 0, 0.5). Here k is in the reciprocal axes of the conventional cell.", "In VASP's r²SCAN, the gap with spin–orbit coupling is 1.68 eV, against 1.80 eV without it. Its band edges weren't searched for again with spin–orbit coupling, so its gap with that may be too wide."], "on_the_method": {"known_error": "On compounds with a large volume per atom in our tests, it missed measured formation enthalpies by 0.06 eV per atom and volumes by 1.7% on average. Its competing phases and elements may have used any of our builds. Put on one zero, their energies agreed within 0.13 meV per atom in nine of ten, but about one magnetic run in fifty ended in another state."}}, "run_times": {"relaxation_and_ground_state": ["The learned potential PET-OMat, first guess at the structure, which DFT may not use (12 atoms): 9 s on 4 vCPUs (AMD EPYC).", "Our DFT code, r²SCAN+rVV10 single point (12 atoms, 32 k-points, spin-polarised): 24 s on 4 vCPUs (Intel Xeon).", "Our DFT code, r²SCAN+rVV10 relaxation, 2 runs (12 atoms): 11 s (32 k-points, 5 steps) and 17 s (180 k-points, 3 steps) on 16 vCPUs (Intel Xeon).", "Our DFT code, r²SCAN+rVV10 single point with band energies, 2 runs (12 atoms, 40 k-points): 8 s (bands at 76 k-points) and 12 s (bands at 45 k-points) on 16 vCPUs (Intel Xeon)."]}}